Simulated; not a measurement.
{"formula": "TaTe2", "space_group": "C2/m", "property": "relaxed structure and formation energy", "method": {"name": "r²SCAN+rVV10", "program": "dft", "known_error": "On layered crystals in our tests, it missed measured formation enthalpies by 0.08 eV per atom and volumes by 1.9% on average. Its competing phases and elements may have used one too. Put on one zero, their energies agreed within 0.13 meV per atom in nine of ten, but about one magnetic run in fifty ended in another state."}, "notes": ["The values with spin–orbit coupling rest on a further run, with no atom moved. All the others leave it out.", "The hull is built from a list of measured and predicted phases of these elements, in the same method. Most of those were relaxed by a learned potential and then loosely by DFT, which in a few left the potential's cell as it was.", "In our tests the cohesive energies of 22 transition metals missed by 0.4 eV per atom on average, and a compound carries its elements' errors in proportion.", "The states at the Fermi level are averaged over about 0.1 eV.", "A label such as Ta1 counts that element's sites, in the structure's order.", "The formation energy is relative to bcc Ta and trigonal Te."], "caution": "Some of these results are doubtful; see the notes after them.", "values": {"formation_energy_eV_per_atom": -0.426, "energy_above_hull_meV_per_atom": 0, "cohesive_energy_eV_per_atom": 4.88, "band_gap_eV": 0.0, "states_at_fermi_level_per_eV_per_atom": 0.34, "unenhanced_sommerfeld_coefficient_mJ_per_K2_per_mol_of_atoms": 0.81, "density_g_per_cm3": 9.04, "volume_Å3_per_atom": 26.7, "magnetic_order": "none", "formation_energy_with_spin_orbit_eV_per_atom": -0.425, "band_gap_with_spin_orbit_eV": 0.0, "states_at_fermi_level_with_spin_orbit_per_eV_per_atom": 0.34, "dimensions_of_bonding": 2, "is_polar": false, "nearest_neighbours_Å": {"Ta–Te": 2.66}, "neighbours": {"Ta1": "6 Te (4 at 2.82 and 2 at 2.87 Å) and 6 Ta (4 at 3.32 and 2 at 3.66 Å) [TaTe₆ octahedron, angles 78 to 102°]", "Ta2": "6 Te at 2.66 to 2.91 Å and 4 Ta (2 at 3.32 and 2 at 3.66 Å) [TaTe₆ octahedron, angles 76 to 111°]", "Te1": "3 Ta (2 at 2.74 and 1 at 2.87 Å)", "Te2": "3 Ta (2 at 2.83 and 1 at 2.91 Å)", "Te3": "3 Ta (1 at 2.66 and 2 at 2.82 Å)"}, "lowest_mixture_of_other_formulas": [{"formula": "Ta2Te3", "space_group": "C2/m", "share_of_atoms": 0.556, "formation_energy_eV_per_atom": -0.417, "structure_is_from": "the Materials Project"}, {"formula": "TaTe3", "space_group": "P2_1/m", "share_of_atoms": 0.444, "formation_energy_eV_per_atom": -0.345, "structure_is_by_analogy": true}], "energy_above_that_mixture_meV_per_atom": -41}, "measured": ["Measured at an unlisted temperature: a = 14.814 Å, b = 3.651 Å, c = 9.377 Å and β = 110.91° (Brown, Acta Crystallographica 20, 264, 1966; COD 2310358). The relaxed volume is 1.4% larger. In the measured cell, the relaxed fractional coordinates put every atom within 0.06 Å of its measured place.", "Measured: band gap 0 eV (metallic, no gap).", "Measured: density 9.4 g/cm³ (monoclinic, 298 K).", "Measured: density 9.4 g/cm³.", "Measured: volume 26.32 Å³/atom (diffraction)."], "structure": {"cell": {"a": 14.876, "b": 3.662, "c": 9.475, "beta": 111.43}, "sites": [["Ta", "2a", 0, 0, 0], ["Ta", "4i", 0.3611, 0, 0.71], ["Te", "4i", 0.0058, 0, 0.3064], ["Te", "4i", 0.295, 0, 0.3804], ["Te", "4i", 0.3525, 0, 0.986]], "relaxed_in": "r²SCAN+rVV10", "before_relaxation": {"source": "a measured one from the Crystallography Open Database", "space_group": "C2/m", "cell": {"a": 14.814, "b": 3.651, "c": 9.377, "beta": 110.91}, "sites": [["Ta", "2a", 0, 0, 0], ["Ta", "4i", 0.3604, 0, 0.7097], ["Te", "4i", 0.0056, 0, 0.3087], ["Te", "4i", 0.2972, 0, 0.3765], ["Te", "4i", 0.3517, 0, 0.9885]]}}, "notes_on_the_results": {"notes": ["A learned potential took the relaxation's first steps, and DFT finished it. Its relaxation looked for no distortion of lower symmetry, except any that an order of spins or orbitals brings. A separate calculation of its harmonic phonons, in the same method, gave an imaginary mode. That may mean that the crystal would distort at 0 K, but in a metal or a magnet it can also be only an error of that calculation. These values are for the structure as given.", "Through its 6 Te, each Ta shares edges with 6 Ta.", "The strongest bonds, judged by their lengths, form layers, and the shortest contact between those is Te–Te at 3.65 Å.", "Another structure of this formula, one built by analogy with a form of TaSe₂, in space group P-6m2, lies 23 meV per atom above the crystal.", "No lower state came from starting with parallel or opposed spins."]}, "run_times": {"relaxation_and_ground_state": ["r²SCAN+rVV10 single point, 8 runs: from 7 s (9 atoms, 36 k-points, spin-polarised) to 44 s (18 atoms, 72 k-points, spin-polarised, light settings) on 4 vCPUs, summing to 2.1 min.", "r²SCAN+rVV10 single point, 2 runs (18 atoms, spin-polarised, light settings): 11 s (80 k-points) and 22 s (72 k-points) on 16 vCPUs.", "r²SCAN+rVV10 single point (18 atoms, 72 k-points, spin-polarised, light settings): 3 s on one H100 GPU.", "r²SCAN+rVV10 relaxation, 2 runs (9 atoms): 12 s (144 k-points, 8 steps) and 22 s (441 k-points, 5 steps) on 16 vCPUs (AMD EPYC).", "r²SCAN+rVV10 single point with band energies (9 atoms, 225 k-points, bands at 268 k-points): 3 s on one H100 GPU.", "r²SCAN+rVV10 single point with density of states (9 atoms, 90 k-points, 720-point k-mesh for the density of states): 34 s on 4 vCPUs (Intel Xeon Platinum 8375C).", "r²SCAN+rVV10+SOC single point with density of states (9 atoms, 90 k-points, 720-point k-mesh for the density of states): 34 s on 16 vCPUs (Intel Xeon 6975P-C).", "Together these used 38 vCPU-minutes and 6 s of an H100."]}}